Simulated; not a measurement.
{"formula": "C10H10F2N2O4", "space_group": "P2_1", "property": "refractive index and optical absorption", "method": {"name": "r²SCAN+rVV10 by independent particles, moved to HSE06's gap, without excitons, local fields, phonons or spin–orbit coupling", "program": "dft", "known_error": "In our tests on three crystals of molecules or rare-gas atoms the refractive index was 6 to 9% too high, partly because their relaxed cells are denser than the measured ones."}, "notes": ["Local fields, which are strong in a molecule or a molecular ion, would lower the index most along its bonds, and can halve the birefringence, though they hardly changed a carbonate's.", "The onsets rest on HSE06's gap, which is too narrow in such crystals, and leave out excitons, which lower a real edge and so take back much of that error, or reverse it. In our two tests, that gap lay 0.3 and 0.4 eV above the measured edge of absorption.", "Coordinates of k are in the reciprocal axes of the conventional cell.", "The remaining notes are on the crystal's structure and ground state.", "In a crystal of molecules, the gap in r²SCAN+rVV10 was typically 35 to 45% narrower than by G₀W₀ in our tests."], "values": {"refractive_index_at_long_wavelengths": 1.66, "electronic_permittivity": 2.75, "refractive_index_at_589_nm": 1.69, "refractive_index_at_589_nm_by_polarisation": {"at 43° from c": 1.52, "along b": 1.7, "at 36° from a": 1.82}, "birefringence_at_long_wavelengths": 0.271, "birefringence_at_589_nm": 0.303, "abbe_number": 35, "onset_of_direct_absorption_at_1_per_μm_eV": 4.96, "onset_above_band_gap_eV": 0.04, "onset_of_direct_absorption_at_10_per_μm_eV": 4.96, "direct_absorption_at_589_nm_per_μm": 0, "efficiency_of_an_ideal_solar_cell_0.5_μm_thick_by_direct_absorption_percent": 0.0}, "structure": {"cell": {"a": 6.42, "b": 6.953, "c": 11.21, "beta": 97.71}, "sites": [["C", "2a", 0.0132, 0, 0.3861], ["C", "2a", 0.1407, 0.3372, 0.312], ["C", "2a", 0.1429, 0.1226, 0.3169], ["C", "2a", 0.1647, 0.4471, 0.9616], ["C", "2a", 0.2416, 0.0098, 0.4283], ["C", "2a", 0.2553, 0.6064, 0.9063], ["C", "2a", 0.3307, 0.8712, 0.2436], ["C", "2a", 0.3846, 0.8634, 0.382], ["C", "2a", 0.3945, 0.2318, 0.8639], ["C", "2a", 0.4103, 0.5741, 0.8389], ["H", "2a", 0.0474, 0.3927, 0.379], ["H", "2a", 0.0684, 0.3841, 0.223], ["H", "2a", 0.1587, 0.1502, 0.9603], ["H", "2a", 0.1981, 0.7495, 0.9205], ["H", "2a", 0.2488, 0.7419, 0.2072], ["H", "2a", 0.293, 0.0858, 0.5114], ["H", "2a", 0.3639, 0.7178, 0.4142], ["H", "2a", 0.3969, 0.4636, 0.2671], ["H", "2a", 0.4858, 0.6888, 0.7958], ["H", "2a", 0.4531, 0.4073, 0.5903], ["O", "2a", 0.0284, 0.4578, 0.0296], ["O", "2a", 0.2018, 0.034, 0.214], ["O", "2a", 0.3507, 0.4065, 0.3384], ["O", "2a", 0.4479, 0.0674, 0.8407], ["N", "2a", 0.2394, 0.2676, 0.9335], ["N", "2a", 0.4864, 0.3936, 0.822], ["F", "2a", 0.0735, 0.3351, 0.6626], ["F", "2a", 0.1228, 0.5849, 0.5479]], "relaxed_in": "r²SCAN+rVV10", "starting_structure": "a measured one from the Crystallography Open Database"}, "ground_state": {"method": "r²SCAN+rVV10", "program": "dft", "energy_above_hull_meV_per_atom": 303, "magnetic_order": "none"}, "notes_on_the_results": {"notes": ["Every transition is moved up by 0.95 eV, which makes the least direct gap 4.96 eV, as in HSE06. The band gap in HSE06 is 4.91 eV, and without phonons nothing is absorbed between the two.", "The transition across r²SCAN+rVV10's least direct gap, at a point near k = (0.22, 0, 0.44), is weak: its Kane energy 2|p|²/m is 0.61 eV, as a mean over polarisations. The first transition at that point whose mean Kane energy is 1 eV or more lies 2.32 eV higher. But absorption is strong just above that gap, so the transition across the least direct gap doesn't describe the edge.", "The polarisations' onsets lie close together: their spread, from where one reaches 1 per μm to where all do, is 0.04 eV.", "Up to 12 eV, the mean ε₂, smoothed by 0.1 eV, has peaks of 2.8 at 5.1 eV, 1.9 at 6.2 eV and 1.9 at 7.5 eV.", "The remaining notes are on the crystal's structure and ground state.", "Its volume ends 8% smaller than in the measured structure from which it began. The calculation leaves out thermal and zero-point expansion."]}, "run_times": {"this_property": ["HSE06 single point with band energies (56 atoms, 12 k-points, bands at 9 k-points): 71 s on 16 vCPUs (Intel Xeon).", "r²SCAN+rVV10 single point with independent-particle optics (56 atoms, 36 k-points, 18-point k-mesh for the optics, 225 bands, k·p interpolation between the k-points): 71 s on 16 vCPUs (Intel Xeon).", "r²SCAN+rVV10 single point with independent-particle optics (56 atoms, 36 k-points, 1 k-point for the optics, 82 empty bands): 29 s on 16 vCPUs (AMD EPYC).", "Together these used 46 vCPU-minutes."]}}